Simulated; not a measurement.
{"formula": "Na3Ag2HP4O14", "space_group": "P-1", "property": "magnetic ordering temperature, exchange couplings and magnons", "method": {"name": "r²SCAN fit to collinear orders' energies, with a classical Monte Carlo", "program": "The DFT code and UppASD 6.0.2", "known_error": "Our tests had too few crystals with such spins to give its error."}, "notes": ["The couplings are from the energies of collinear orders, with the relaxed crystal held. 16 runs were made, in cells of up to 48 atoms. The k-meshes have 36 to 72 points.", "The magnons are from linear spin-wave theory without anisotropy.", "The Curie–Weiss temperature is much rougher than an ordering temperature, and can have the wrong sign where couplings compete.", "A coupling's neighbours are the number of such pairs that an atom of its first site has, on average.", "With the same couplings, quantum spins S would have mean-field and Curie–Weiss temperatures (S + 1)/S times as large as these classical ones.", "The remaining notes are on the crystal's structure and ground state.", "r²SCAN can choose the wrong magnetic order, or give one to a crystal that really has none."], "caution": "Some of these results are doubtful; see the notes after them.", "structure": {"cell": {"a": 5.269, "b": 5.324, "c": 12.977, "alpha": 94.72, "beta": 97.23, "gamma": 119.26}, "sites": [["Na", "1a", 0, 0, 0], ["Na", "2i", 0.3413, 0.1805, 0.5315], ["Ag", "2i", 0.2613, 0.052, 0.2676], ["H", "1c", 0, 0.5, 0], ["P", "2i", 0.0567, 0.5639, 0.6427], ["P", "2i", 0.2567, 0.5718, 0.8635], ["O", "2i", 0.021, 0.2284, 0.4044], ["O", "2i", 0.0976, 0.6537, 0.7686], ["O", "2i", 0.1201, 0.2411, 0.846], ["O", "2i", 0.1922, 0.7572, 0.3858], ["O", "2i", 0.1885, 0.6828, 0.9623], ["O", "2i", 0.3553, 0.6016, 0.6235], ["O", "2i", 0.4135, 0.2721, 0.1375]], "relaxed_in": "r²SCAN", "starting_structure": "a calculated one from the Open Quantum Materials Database"}, "values": {"neel_temperature_K": null, "mean_field_temperature_K": 78, "curie_weiss_temperature_K": -76, "model_keeps_the_order": true, "magnon_bandwidth_meV": 41, "fastest_magnon_speed_km_per_s": 32, "slowest_magnon_speed_km_per_s": 0.56, "mean_spins_with_what_they_induce_μB": {"Ag": 1.0}, "chief_couplings": [{"pair": "Ag–Ag", "distance_Å": 5.27, "neighbours": 2, "spins": "parallel", "J_meV": 0.08}, {"pair": "Ag–Ag", "distance_Å": 5.32, "neighbours": 2, "spins": "opposed", "J_meV": 0.07}, {"pair": "Ag–Ag", "distance_Å": 5.36, "neighbours": 2, "spins": "opposed", "J_meV": -9.9}, {"pair": "Ag–Ag", "distance_Å": 6.41, "neighbours": 1, "spins": "parallel", "J_meV": 0.08}, {"pair": "Ag–Ag", "distance_Å": 7.01, "neighbours": 1, "spins": "opposed", "J_meV": -0.16}]}, "ground_state": {"method": "r²SCAN", "program": "dft", "energy_above_hull_meV_per_atom": 12, "magnetic_order": "antiferromagnetic"}, "notes_on_the_results": {"notes": ["They are fitted to E = −Σ J e·e over pairs of unit vectors, so a positive J favours parallel spins. There are 7 couplings, out to 7.0 Å, which take in those of longer bonds. Of the couplings, 2 are too small to tell from none, and taken as none. The fit misses the energies by 0.03 meV per spin, where those energies span 20 meV per spin. Divalent silver is like divalent copper, for which KCuF₃ came out over four times too warm, and it has hardly been tested here.", "All of one atom's couplings add up to: Ag +20.1 meV. In such a sum each counts as positive where it favours this order. In the model, parallel spins lie 20 meV per spin above this order, with the structure held.", "In the model this order is stable against every small turn, so no spiral, canting or other order lies lower.", "In a classical Monte Carlo (UppASD) it orders at 10.0 K, against 78 K in mean field. Its couplings of over a twentieth of the strongest join the spins only into chains. The Monte Carlo's figure then rests on what little holds the order together, and on the shape of the sample that was simulated, so it isn't given as a value. Whether and where the real crystal orders would also depend on quantum fluctuations and on the anisotropy, which is left out.", "The remaining notes are on the crystal's structure and ground state.", "Without a U, the gap in r²SCAN of a compound with moments on an open d shell can be several times too narrow."]}, "run_times": {"this_property": ["r²SCAN single point, 16 runs (spin-polarised): from 15 s to 2.0 min (both of those: 48 atoms, 36 k-points) on 16 vCPUs, summing to 11 min.", "UppASD, classical Heisenberg Monte Carlo temperature scan with the model's ground state and spin waves (4 spins and 16 couplings per cell, supercells of some thousands of spins): 22 s on 16 vCPUs (AMD EPYC).", "Together these used 3.1 vCPU-hours."]}}